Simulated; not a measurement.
{"formula": "NaInOSe", "space_group": "Pmc2_1", "property": "effective masses", "method": {"name": "r²SCAN without spin–orbit coupling or phonons, as the bare bands' conductivity masses, averaged over each edge's carriers at 300 K", "program": "The DFT code and BoltzTraP2 26.3.1", "known_error": "In our tests against HSE06 with spin–orbit coupling, r²SCAN's mean masses were 8% off for the electrons of 12 semiconductors and 13% off for the holes of nine, which were mostly too light."}, "notes": ["A carrier's mass is the harmonic mean over directions.", "The distance to the next band is the least at one k-point, among the states within 0.1 eV of the edge.", "Coordinates of k are in the reciprocal axes of the conventional cell.", "The remaining notes are on the crystal's structure and ground state.", "The gap of an oxide of Zn, Cd, In or tetravalent Sn in r²SCAN is often half the real one."], "caution": "Some of these results are doubtful; see the notes after them.", "structure": {"cell": {"a": 4.07, "b": 7.506, "c": 6.041}, "sites": [["Na", "2a", 0, 0.2199, 0], ["In", "2b", 0.5, 0.3778, 0.4069], ["O", "2b", 0.5, 0.3796, 0.0634], ["Se", "2a", 0, 0.1868, 0.5183]], "relaxed_in": "r²SCAN", "starting_structure": "a calculated one from the Open Quantum Materials Database"}, "values": {"electron_mass_mₑ": 0.27, "electron_masses_by_direction_mₑ": {"along a": 0.23, "along c": 0.29, "along b": 0.31}, "electron_density_of_states_mass_mₑ": 0.27, "effective_density_of_conduction_states_at_300_K_per_cm3": 3.5e+18, "conduction_bottom_at": "Γ", "distance_to_the_next_conduction_band_eV": 2.03, "hole_mass_mₑ": 2.1, "hole_masses_by_direction_mₑ": {"along a": 1.4, "along c": 2.2, "along b": 3.7}, "hole_density_of_states_mass_mₑ": 4.4, "effective_density_of_valence_states_at_300_K_per_cm3": 2.3e+20, "valence_top_at": "near k = (0.5, 0, 0.31)", "distance_to_the_next_valence_band_eV": 0.0}, "ground_state": {"method": "r²SCAN", "program": "dft", "energy_above_hull_meV_per_atom": 74, "magnetic_order": "none"}, "notes_on_the_results": {"notes": ["HSE06 puts the valence top at zone-boundary point k = (0, 0.5, 0), so the holes' masses may differ from these."]}, "run_times": {"this_property": ["r²SCAN single point with band energies, 2 runs (8 atoms, 48 k-points): 7 s (bands at 1 k-point) and 15 s (bands at 60 k-points) on 4 vCPUs (Intel Xeon).", "r²SCAN single point with band energies, 5 runs (8 atoms, 48 k-points): from 12 s (bands at 250 k-points) to 17 s (bands at 278 k-points) on 16 vCPUs (Intel Xeon), summing to 69 s.", "BoltzTraP2, band interpolation and Boltzmann transport (8 atoms, 5 bands, 800 irreducible k-points): 23 s on 4 vCPUs (Intel Xeon).", "Together these used 21 vCPU-minutes."]}}